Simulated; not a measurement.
{"material": "amorphous SiO₂/largely crystalline HfO₂ with an oxide layer of 75% Pb and 25% Cs", "family": "dipole layers between amorphous silica and largely crystalline hafnia", "design": {"dopant": "Cs", "codopant": "Pb", "share": 75}, "added_cations_1e14_per_cm2": {"Cs": 1.81, "Pb": 5.44}, "method": "Learned potentials made this structure. NEP89 quenched the two films, and PET-MAD relaxed them, and then, with every mass set to 25 u, melted the middle of the stack at 5000 K, held it at 3200 K for 4.5 ps, cooled it to 1400 K in 9 ps and then to 100 K, and relaxed it. r²SCAN at 500 eV (PAW, Γ point, dipole correction) then relaxed it for up to 12 steps, towards 0.12 eV/Å. Atoms tagged 0 stayed where the potentials put them, and those tagged 2 moved as one body. The undoped stacks' and crystalline oxides' values were calculated beforehand in the DFT code, with the same PAW files. A threshold shift is the vacuum step of a blank, which is the same stack with a layer of HfO₂, less this stack's.", "check_against_measurements": "This method missed its check: for six elements, differences between mean shifts were 0.32 V off, where 0.25 was allowed and predicting no change gives 0.44. That supports a large change's direction, and not its size. The other quantities are unchecked. No measured shift was compared for Cs. No measured shift was compared for Pb.", "limits": "There is no silicon channel, gate metal or fixed charge, and the layer was put at the interface by hand. The potentials have no explicit long-range electrostatics. PET-MAD's energies favour large dipoles more than r²SCAN's do, so it probably exaggerates differences between layers. The slab's free faces can set its gap. The melt's height is fixed by an assumed volume for each oxide, which the added thickness mostly repeats.", "note": "This is one small glass. Its step scatters from glass to glass by 0.6 to 1.2 V, depending on the layer, so only the mean of many is a prediction. A state's shares are as the DFT code divides it among the atoms, and another division would give other shares.", "zero_of_the_shifts": "The blank only adds HfO₂ to HfO₂, which should shift nothing, yet its vacuum step lies 0.26 ± 0.05 V from that of the stack with no layer, for an unknown cause. So the zero of these shifts is unsure by about that much, and those from the blank were mostly more negative than the measured ones.", "threshold_shift_of_all_cells_V": {"mean": -1.32, "standard_error": 0.08, "cells": 127, "mean_from_the_stack_with_no_layer": -1.052}, "r2SCAN": {"vacuum_step_hafnia_less_silica_eV": -0.547, "slab_gap_eV": 3.815, "highest_filled_state_shares": {"Si": 0.0, "O": 0.95, "Hf": 0.05, "Pb": 0.0, "Cs": 0.0}, "lowest_empty_state_shares": {"Si": 0.01, "O": 0.43, "Hf": 0.07, "Pb": 0.45, "Cs": 0.04}, "threshold_shift_V": -1.147, "largest_force_left_eV_per_angstrom": 0.079, "dopants": {"Cs": {"effective_coordination_number": 5.37, "oxygen_bond_angstrom": 3.065, "share_of_its_oxygens_on_Si": 0.75, "share_of_its_oxygens_on_Hf": 0.33}, "Pb": {"effective_coordination_number": 3.75, "oxygen_bond_angstrom": 2.376, "share_of_its_oxygens_on_Si": 0.59, "share_of_its_oxygens_on_Hf": 0.5}}, "Si_O_Si_bridges": 42, "oxygens_on_one_Si": 12, "O_O_bonds": 0}, "structure_from_the_learned_potentials": {"cell_angstrom": [10.5, 10.5, 30.0], "elements": "Si O O O O O Si O O O O O Si Si O Si O O O Si O O O Si O Si Si Si O O Si Si O Si Si Si O O O Si Si O Si O O Si O O O O O Si O Si O O O O Si O Si O Si O O O O O O O O O O O O O O O Hf Hf O O O O O Hf Hf Hf Hf O O O O O O O Hf O Hf Hf O Hf O Hf Hf O O O O O Hf O O O O O O Hf O O O Hf O O Hf Hf O Hf O O Hf O Hf Hf O Hf O O O O O O Hf Hf O O Pb Cs Pb O Pb Pb Pb O Cs Pb O O O", "tags": "110111110011111110000100100001110110001000001000001010101010001011100111111222121221212111212211212222212221112112122112121111122212212211122211111111111111111", "positions_angstrom": [[9.216, 0.712, 11.518], [9.545, 7.409, 13.714], [5.498, 1.942, 7.841], [6.571, 8.75, 12.052], [6.793, 3.183, 13.816], [6.111, 0.287, 10.324], [2.498, 6.738, 9.511], [0.252, 4.988, 13.789], [8.62, 5.064, 6.741], [3.021, 6.167, 8.047], [7.939, 1.565, 12.043], [6.971, 3.762, 11.125], [6.967, 9.452, 10.637], [6.766, 2.655, 12.323], [4.298, 7.634, 12.56], [7.085, 6.225, 15.265], [6.305, 6.231, 11.424], [2.45, 4.68, 5.838], [6.457, 4.384, 8.07], [3.416, 8.642, 6.302], [3.221, 0.674, 7.481], [8.062, 5.689, 9.449], [1.993, 8.897, 7.098], [6.089, 3.212, 7.019], [6.044, 5.32, 16.092], [8.752, 9.887, 7.363], [2.376, 6.126, 6.532], [6.188, 8.374, 7.853], [5.011, 3.895, 6.015], [3.825, 1.587, 9.956], [3.364, 8.548, 11.574], [4.781, 0.831, 11.044], [9.232, 0.253, 6.064], [7.544, 5.273, 10.969], [9.409, 5.763, 13.567], [0.744, 7.982, 7.625], [3.233, 3.182, 7.834], [9.786, 8.64, 7.536], [1.102, 7.616, 9.137], [7.53, 5.58, 7.857], [8.826, 3.444, 6.642], [0.48, 1.343, 7.681], [0.002, 1.269, 6.122], [3.533, 9.895, 5.272], [1.979, 5.796, 10.661], [3.462, 3.5, 6.234], [7.404, 2.807, 6.171], [4.726, 8.61, 7.235], [8.807, 0.345, 8.682], [3.287, 2.171, 5.328], [6.338, 6.97, 14.001], [3.953, 1.818, 8.383], [10.051, 1.621, 10.363], [2.821, 0.724, 5.875], [1.895, 8.614, 12.155], [9.991, 2.781, 5.714], [3.944, 10.1, 11.656], [9.069, 2.975, 8.184], [5.878, 7.341, 12.506], [6.768, 6.92, 7.435], [9.789, 1.638, 8.741], [0.836, 6.633, 6.694], [4.818, 0.71, 17.451], [7.237, 9.408, 7.189], [5.267, 1.929, 12.124], [10.108, 0.238, 12.746], [8.758, 5.474, 12.041], [3.229, 7.18, 5.621], [1.272, 0.677, 5.36], [7.611, 7.428, 16.232], [8.324, 5.338, 14.734], [6.496, 8.46, 9.448], [9.0, 7.158, 18.931], [8.77, 5.695, 21.038], [6.765, 0.001, 19.146], [10.044, 5.397, 24.679], [1.987, 5.403, 24.718], [7.555, 3.655, 22.91], [7.67, 1.892, 18.938], [0.839, 0.148, 24.299], [3.715, 1.804, 21.086], [10.081, 3.647, 22.722], [1.988, 8.896, 24.718], [8.043, 3.876, 18.538], [4.788, 5.409, 24.66], [10.248, 0.146, 20.608], [3.419, 8.902, 23.184], [2.176, 2.356, 18.216], [2.255, 5.458, 19.378], [6.418, 7.286, 18.95], [4.79, 1.908, 24.662], [0.966, 5.482, 20.785], [10.081, 7.149, 22.722], [4.83, 7.154, 22.702], [9.944, 9.476, 15.905], [8.831, 1.56, 20.683], [8.672, 5.405, 23.206], [3.711, 8.943, 20.963], [8.671, 1.905, 23.206], [0.839, 7.15, 24.301], [7.557, 7.157, 22.911], [6.08, 0.157, 24.294], [4.788, 8.906, 24.658], [2.412, 8.82, 19.228], [0.84, 3.648, 24.301], [2.301, 0.149, 22.9], [4.829, 3.652, 22.706], [0.993, 8.94, 20.644], [1.688, 9.572, 17.565], [3.532, 3.73, 19.039], [6.081, 3.656, 24.293], [6.126, 2.14, 20.368], [6.028, 5.237, 20.44], [7.228, 5.407, 24.723], [6.001, 1.864, 17.551], [2.303, 3.652, 22.904], [10.044, 8.905, 24.678], [7.713, 8.815, 19.541], [1.214, 4.144, 18.122], [1.99, 1.898, 24.718], [6.218, 8.844, 20.949], [6.081, 7.156, 24.291], [3.624, 5.465, 21.04], [1.039, 1.078, 19.317], [5.003, 7.158, 20.59], [7.703, 5.572, 19.422], [3.544, 1.61, 16.954], [3.42, 1.901, 23.186], [7.231, 1.908, 24.728], [7.553, 0.158, 22.912], [4.74, 3.55, 20.643], [7.228, 8.908, 24.724], [3.419, 5.404, 23.186], [5.17, 0.193, 20.617], [2.3, 7.152, 22.899], [8.671, 8.907, 23.205], [8.955, 8.88, 21.116], [0.958, 1.874, 16.636], [9.406, 9.92, 18.874], [4.828, 0.155, 22.705], [10.048, 1.899, 24.675], [10.079, 0.145, 22.719], [10.357, 7.094, 20.579], [0.003, 0.213, 17.345], [4.135, 0.011, 18.855], [3.512, 7.917, 10.063], [9.987, 7.326, 16.578], [1.669, 3.348, 12.034], [8.58, 9.51, 14.108], [5.19, 10.006, 16.459], [5.353, 3.28, 15.51], [0.192, 7.455, 11.441], [5.189, 7.803, 16.902], [8.529, 9.818, 10.894], [2.388, 10.379, 14.539], [9.876, 3.565, 16.613], [8.954, 1.602, 17.398], [3.689, 7.157, 19.0], [1.193, 7.147, 18.856]]}, "structure_after_r2SCAN": {"cell_angstrom": [10.5, 10.5, 30.0], "elements": "Si O O O O O Si O O O O O Si Si O Si O O O Si O O O Si O Si Si Si O O Si Si O Si Si Si O O O Si Si O Si O O Si O O O O O Si O Si O O O O Si O Si O Si O O O O O O O O O O O O O O O Hf Hf O O O O O Hf Hf Hf Hf O O O O O O O Hf O Hf Hf O Hf O Hf Hf O O O O O Hf O O O O O O Hf O O O Hf O O Hf Hf O Hf O O Hf O Hf Hf O Hf O O O O O O Hf Hf O O Pb Cs Pb O Pb Pb Pb O Cs Pb O O O", "tags": "110111110011111110000100100001110110001000001000001010101010001011100111111222121221212111212211212222212221112112122112121111122212212211122211111111111111111", "positions_angstrom": [[9.188, 0.779, 11.525], [9.266, 7.724, 13.665], [5.498, 1.942, 7.841], [6.55, 8.639, 12.027], [6.785, 3.289, 13.798], [6.08, 0.26, 10.369], [2.547, 6.793, 9.496], [0.182, 5.53, 13.331], [8.62, 5.064, 6.741], [3.021, 6.167, 8.047], [7.91, 1.661, 11.987], [6.9, 3.808, 11.087], [6.958, 9.433, 10.662], [6.739, 2.732, 12.317], [4.191, 7.688, 12.544], [6.998, 6.318, 15.218], [5.993, 6.216, 11.213], [2.45, 4.68, 5.838], [6.457, 4.384, 8.07], [3.416, 8.642, 6.302], [3.221, 0.674, 7.481], [8.019, 5.718, 9.445], [1.993, 8.897, 7.098], [6.089, 3.212, 7.019], [6.156, 5.378, 16.213], [8.752, 9.887, 7.363], [2.376, 6.126, 6.532], [6.188, 8.374, 7.853], [5.011, 3.895, 6.015], [3.833, 1.603, 9.955], [3.302, 8.629, 11.548], [4.772, 0.863, 11.071], [9.232, 0.253, 6.064], [7.348, 5.35, 10.908], [9.213, 6.105, 13.464], [0.744, 7.982, 7.625], [3.233, 3.182, 7.834], [9.786, 8.64, 7.536], [1.116, 7.598, 9.127], [7.53, 5.58, 7.857], [8.826, 3.444, 6.642], [0.48, 1.343, 7.681], [0.002, 1.269, 6.122], [3.533, 9.895, 5.272], [2.126, 5.83, 10.667], [3.462, 3.5, 6.234], [7.404, 2.807, 6.171], [4.726, 8.61, 7.235], [8.807, 0.345, 8.682], [3.287, 2.171, 5.328], [6.156, 6.703, 13.86], [3.953, 1.818, 8.383], [10.057, 1.634, 10.355], [2.821, 0.724, 5.875], [1.818, 8.69, 12.073], [9.991, 2.781, 5.714], [3.901, 10.166, 11.697], [9.069, 2.975, 8.184], [5.737, 7.27, 12.412], [6.768, 6.92, 7.435], [9.789, 1.638, 8.741], [0.836, 6.633, 6.694], [4.58, 0.942, 17.261], [7.237, 9.408, 7.189], [5.254, 1.97, 12.137], [10.042, 0.392, 12.799], [8.391, 5.746, 12.074], [3.229, 7.18, 5.621], [1.272, 0.677, 5.36], [7.348, 7.702, 15.997], [8.368, 5.554, 14.761], [6.517, 8.472, 9.438], [8.688, 7.39, 18.728], [8.422, 5.946, 20.832], [6.434, 0.241, 18.973], [9.714, 5.638, 24.493], [1.657, 5.644, 24.532], [7.225, 3.896, 22.724], [7.418, 2.094, 18.799], [0.509, 0.388, 24.113], [3.401, 2.069, 20.895], [9.751, 3.887, 22.536], [1.658, 9.137, 24.532], [7.806, 4.071, 18.442], [4.459, 5.65, 24.474], [9.952, 0.339, 20.45], [3.089, 9.142, 22.998], [2.035, 2.464, 18.097], [1.943, 5.63, 19.235], [6.094, 7.532, 18.726], [4.46, 2.149, 24.476], [0.656, 5.701, 20.648], [9.751, 7.39, 22.536], [4.5, 7.394, 22.516], [9.664, 9.721, 15.801], [8.547, 1.773, 20.52], [8.342, 5.645, 23.02], [3.395, 9.205, 20.742], [8.342, 2.145, 23.02], [0.509, 7.39, 24.115], [7.227, 7.397, 22.725], [5.75, 0.398, 24.108], [4.459, 9.147, 24.472], [2.076, 8.995, 19.066], [0.511, 3.889, 24.115], [1.971, 0.39, 22.714], [4.499, 3.893, 22.52], [0.659, 9.115, 20.474], [1.417, 9.73, 17.381], [3.331, 3.957, 18.816], [5.752, 3.896, 24.107], [5.834, 2.379, 20.172], [5.728, 5.495, 20.244], [6.899, 5.647, 24.537], [5.797, 2.072, 17.301], [1.974, 3.893, 22.718], [9.714, 9.146, 24.492], [7.391, 9.055, 19.353], [0.954, 4.218, 18.103], [1.661, 2.139, 24.532], [5.898, 9.068, 20.754], [5.752, 7.397, 24.104], [3.316, 5.688, 20.854], [0.804, 1.203, 19.168], [4.693, 7.391, 20.394], [7.383, 5.802, 19.198], [3.357, 1.86, 16.662], [3.09, 2.142, 23.0], [6.902, 2.149, 24.542], [7.223, 0.399, 22.726], [4.469, 3.799, 20.462], [6.899, 9.148, 24.538], [3.09, 5.644, 23.0], [4.852, 0.451, 20.438], [1.971, 7.392, 22.713], [8.341, 9.148, 23.019], [8.625, 9.113, 20.931], [0.769, 2.058, 16.547], [9.082, 10.164, 18.71], [4.498, 0.395, 22.519], [9.719, 2.139, 24.489], [9.75, 0.386, 22.533], [10.03, 7.288, 20.41], [-0.246, 0.446, 17.227], [3.795, 0.449, 18.683], [3.509, 8.028, 10.024], [9.775, 7.586, 16.459], [1.678, 3.426, 12.064], [8.31, 9.746, 14.038], [4.94, 10.132, 16.407], [5.22, 3.492, 15.414], [0.292, 7.24, 11.472], [4.937, 7.934, 16.685], [8.494, 9.867, 10.945], [2.112, 10.484, 14.434], [9.666, 3.78, 16.623], [8.723, 1.84, 17.268], [3.386, 7.377, 18.808], [0.881, 7.312, 18.688]]}, "run_times": ["melt and quench of 2 cells with the learned potential PET-MAD, 64 runs (159 atoms): 3,173 to 6,071 s each on 4 vCPUs (AMD EPYC).", "r²SCAN relaxation, 127 runs (159 atoms): 117 to 1,198 s each on 16 vCPUs (AMD EPYC, Intel Xeon).", "HSE06 single point, 4 runs (159 atoms): 474 to 796 s each on 16 vCPUs (AMD EPYC, Intel Xeon)."]}